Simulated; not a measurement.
{"formula": "Ag3PSe4", "space_group": "P-43n", "property": "elastic stiffness", "method": {"name": "r²SCAN, from the stresses under small strains with the atoms relaxed, at 0 K", "program": "dft", "known_error": "In our tests of r²SCAN on semiconductors and insulators without moments, the bulk modulus was typically 6% from the measured one (167 crystals), and the shear modulus 4%, mostly too high (57)."}, "notes": ["The remaining notes are on the crystal's structure and ground state.", "r²SCAN puts Cu's and Ag's filled d levels too high, so such a compound's gap is typically 0.6 to 1.1 eV too narrow, and can close."], "caution": "Some of these results are doubtful; see the notes after them.", "structure": {"cell": {"a": 7.259}, "sites": [["Ag", "6c", 0.25, 0.5, 0], ["P", "2a", 0, 0, 0], ["Se", "8e", 0.1773, 0.1773, 0.1773]], "relaxed_in": "r²SCAN", "starting_structure": "a calculated one from the Open Quantum Materials Database"}, "values": {"bulk_modulus_GPa": null, "shear_modulus_GPa": null, "young_modulus_GPa": null, "poisson_ratio": null, "elastically_stable": null, "elastic_constants_GPa": null, "density_g_per_cm3": 5.82}, "ground_state": {"method": "r²SCAN", "program": "dft", "energy_above_hull_meV_per_atom": 31, "magnetic_order": "none"}, "notes_on_the_results": {"notes": ["A strain of about 1% moves atoms by up to 0.24 Å, too far for the stresses to be taken as linear in it, so there are no reliable elastic constants. The crystal is very soft along that motion, or unstable. Atoms of the site Ag move furthest, one of them roughly along a, under the strain ε₂ = −1%, ε₅ = +1.5%.", "A linear fit to the stresses all the same gives, in GPa, C₁₁ = 29.2, C₁₂ = 62.4, C₄₄ = 14.7 (atoms relaxed under strains of about 1%). By those the crystal would be mechanically unstable. These numbers may be far off, and don't count as results.", "The remaining notes are on the crystal's structure and ground state.", "Another structure of this formula, one from the Materials Project in space group Pmn2_1, lies 28 meV per atom below the crystal."]}, "run_times": {"this_property": ["r²SCAN relaxation in a fixed cell for the elastic constants, 2 runs (16 atoms, 10×10×10 k-mesh): 13 min (9 steps) and 14 min (10 steps) on 16 vCPUs (AMD EPYC)."]}}